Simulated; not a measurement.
{"title": "HCl breaking its H–Cl bond, on bare NiAl(110)", "sort": "an etchant's dissociation", "process": "chemical etching, by neutral molecules or atoms in a vacuum, with no ions, light or solvent", "equation": "the surface + HCl(g) → Cl (on 1 Al and 2 Ni) + H (on 1 Al and 1 Ni)", "notation": "A star marks an atom that is bound to the rest of the solid, a dot a dangling bond, and (g) one molecule or atom in the gas.", "surface": "bare NiAl(110).", "molecules": ["HCl, hydrogen chloride"], "series": [{"series": "A molecule breaks one of its bonds on a bare surface (the surface: bare NiAl(110))", "what_changes": "the etchant", "here": "HCl"}, {"series": "A molecule breaks one of its bonds on a bare surface (the etchant: HCl)", "what_changes": "the surface and its site", "here": "bare NiAl(110)"}], "method": {"slab": "The slab was cut from the bulk crystal, with 4 atomic layers. The lowest 2 are held at the bulk's places. For this record DFT relaxed all but the 32 held atoms of the slab's 64 (Al₃₂Ni₃₂), in a periodic cell of 11.43 by 9.90 Å at 125° (0.92 nm²) that is 22.5 Å high.", "dft": "Plane-wave PAW DFT, with a cutoff of 510 eV (around which the plane waves fade out), a 3×3 mesh of k-points centred on Γ, Gaussian smearing of 0.2 eV and a dipole correction. Each gas is one molecule in a box, at the same cutoff. Structures were converged on r²SCAN+rVV10's own forces, to 0.03 eV/Å unless a doubt says otherwise, by our optimiser, in which a learned potential only chooses the next point. Each energy is then a single point with a search for lower electronic states, magnetic ones included. The values in rev-vdW-DF2 and RPBE are such single points on r²SCAN+rVV10's structures, and not those methods' own minima or saddles. RPBE has no dispersion term, so can put a state that dispersion binds, as it does a large adsorbed molecule, far too high.", "search": "Paths were searched with the potential PET-MAD (PET-MAD-S 1.6, learned from r²SCAN without spin), with D3(BJ) added. From 6 choices of reacting atoms it relaxed 97 poses with the bonds half made, tried to climb from 14 of them to saddles, and drove the bonds from 10 other starts, and found 18 paths, repeats included. The choices were of these sorts: with Cl drawn to Al and H to Al; with Cl drawn to Ni and H to Al; with Cl drawn to Al and H to Ni; with Cl drawn to Ni and H to Ni. 8 of the lowest paths were then tried in DFT. The record gives one that runs downhill from the gas if there is one, and otherwise the lowest, preferring those without side reactions. Each saddle has a negative curvature in DFT, and was followed down on both sides. A lower path, or another reaction altogether, may exist. Any barrier between the gas and the path's start wasn't searched for in DFT. Beside those counts, a second search from 32 new starts, with another learned potential, offered DFT two further paths. The lowest product was sought from poses of the whole gas, and then by 388 relaxations in another learned potential, with the fragments set down at random sites or as in like cases' products. DFT relaxed 6 of the forms that those searches gave. The times that are listed leave out those searches' runs on the potentials.", "zero_point_terms": "They are harmonic, from the vibrations of 4 atoms at and around the reacting bonds, with all the others held.", "warnings": "The optimiser's points go through the program's interface for dynamics, which can warn of a trajectory's energy whenever the search jumps to an unrelated structure. A real change of electronic state at a given structure shows against its single point, and is then listed as a doubt."}, "known_errors": ["This sort of step hasn't been checked against measurements. Where 17 saddles from the same search were set against experiments, mostly for small molecules on silicon and metals, r²SCAN+rVV10's energy from the gas was off by 0.38 eV on average (70% of their mean size), and too low in 16. In a related check of 14 measured bonds of H, O, Cl and I atoms to metals, r²SCAN+rVV10 overbound by a mean 12% (28% in the four with a halogen), where RPBE erred by 5%.", "In a random 44 steps with a whole barrier, a harder search from another seed moved that by a mean 0.04 eV (3%), and lowered no highest saddle by over 0.05 eV, but in two it found only a barrier 0.3 or 0.5 eV (5 or 48%) higher. Of eight with a partial or stray path, it lowered one by 1.05 eV (75% of those barriers' mean). Of 11 with no barrier, it gave a saddle in one. ", "Energies are electronic ones, extrapolated to no smearing, with no zero-point, thermal or entropy terms and no spin–orbit coupling. They hold for this slab and coverage, and the slab's size wasn't varied for this case."], "reacting_bonds": {"mechanism_searched": "One H–Cl bond parts. The halves were drawn towards open atoms of the surface, but are free to end anywhere, or to part further.", "site_and_mechanism": "with Cl drawn to Al and H to Al", "bonds_to_break": ["Cl65–H66"], "pairs_that_the_search_drew_together": ["Al57–Cl65", "Al59–H66"]}, "outcome": "One saddle was found on the path. The lowest product found is Cl (on 1 Al and 2 Ni) + H (on 1 Al and 2 Ni).", "values": [{"quantity": "barrier", "definition": "The energy of the saddle less that of the path's start.", "eV": {"r²SCAN+rVV10": 0.14, "rev-vdW-DF2": 0.13, "RPBE": 0.29}, "agreement": "The slab's 2 methods with dispersion span 0.01 eV, or 7% of r²SCAN+rVV10's value.", "zero_point_term_to_add_eV": {"r²SCAN+rVV10": -0.08}}, {"quantity": "saddle's energy from the gas", "definition": "The energy of the saddle less that of the reactants apart. It's negative where the saddle lies below the gas's level.", "eV": {"r²SCAN+rVV10": -0.1, "rev-vdW-DF2": -0.1, "RPBE": 0.29}, "agreement": "The slab's 2 methods with dispersion agree on the sign, and span 0.00 eV. RPBE, without dispersion, has the opposite sign to r²SCAN+rVV10.", "zero_point_term_to_add_eV": {"r²SCAN+rVV10": -0.07}}, {"quantity": "reverse barrier", "definition": "The energy of the saddle less that of the path's end.", "eV": {"r²SCAN+rVV10": 1.29, "rev-vdW-DF2": 1.03, "RPBE": 0.81}, "agreement": "The slab's 2 methods with dispersion span 0.26 eV, or 20% of r²SCAN+rVV10's value.", "zero_point_term_to_add_eV": {"r²SCAN+rVV10": -0.08}}, {"quantity": "adsorption energy", "definition": "The energy of the path's start less that of the reactants apart. It's negative where the gas binds, before it reacts. Only places near the reacting sites were searched.", "eV": {"r²SCAN+rVV10": -0.24, "rev-vdW-DF2": -0.23, "RPBE": 0.0}, "agreement": "The slab's 2 methods with dispersion agree on the sign, and span 0.01 eV, or 4% of r²SCAN+rVV10's value.", "zero_point_term_to_add_eV": {"r²SCAN+rVV10": 0.01}}, {"quantity": "reaction energy", "definition": "The energy of the path's end less that of the reactants apart. It's negative where the step releases energy. The product is the minimum in which this path ends, and may not be the lowest.", "eV": {"r²SCAN+rVV10": -1.4, "rev-vdW-DF2": -1.13, "RPBE": -0.52}, "agreement": "The slab's 2 methods with dispersion agree on the sign, and span 0.27 eV, or 19% of r²SCAN+rVV10's value. RPBE, without dispersion, has the same sign as r²SCAN+rVV10.", "zero_point_term_to_add_eV": {"r²SCAN+rVV10": 0.01}}, {"quantity": "reaction energy to the lowest product found", "definition": "The energy of the same bond's splitting, to the lowest product of a separate search over sites and conformers, which a learned potential proposed and DFT relaxed. No path to that product was calculated. This case's series take this value. In it Cl65 is bonded to Al63, Ni55 and Ni49; H66 is bonded to Ni52, Ni54 and Al57.", "eV": {"r²SCAN+rVV10": -1.58, "rev-vdW-DF2": -1.29, "RPBE": -0.68}, "agreement": "The slab's 2 methods with dispersion agree on the sign, and span 0.29 eV, or 18% of r²SCAN+rVV10's value. RPBE, without dispersion, has the same sign as r²SCAN+rVV10."}], "rate_constants": {"about": "log₁₀ of rates in s⁻¹ over one saddle at one site, by harmonic transition-state theory. Each takes its method's energies, and r²SCAN+rVV10's quantum vibrations of the atoms that the zero-point terms cover, with those under 50 cm⁻¹ raised to that. The spread is that of the methods with dispersion. It isn't the whole error, since tunnelling, other paths, anharmonic motion and the other atoms' entropy are left out. None is given where a barrier is too low for the theory, or from a molecule that the method binds by under 3kT. They haven't been checked against measurements, and aren't rates of growth or etching.", "tables": [{"of": "From the gas over the saddle. It's for a free site and an ideal gas at 1 Torr, and holds while adsorbed molecules mostly desorb again. None is given where they would mostly fill the site.", "rates": [{"celsius": 250, "log10_per_second": {"r²SCAN+rVV10": null, "rev-vdW-DF2": 4.9, "RPBE": 1.1}}, {"celsius": 600, "log10_per_second": {"r²SCAN+rVV10": 4.5, "rev-vdW-DF2": 4.4, "RPBE": 2.2}, "spread_in_decades": 0.1}]}, {"of": "From the path's start over the saddle. The molecule can desorb instead, so this doesn't rank gases by how readily they react.", "rates": [{"celsius": 25, "log10_per_second": {"r²SCAN+rVV10": 11.1, "rev-vdW-DF2": 11.2, "RPBE": null}, "spread_in_decades": 0.1}, {"celsius": 250, "log10_per_second": {"r²SCAN+rVV10": 11.5, "rev-vdW-DF2": 11.5, "RPBE": null}, "spread_in_decades": 0.0}, {"celsius": 600, "log10_per_second": {"r²SCAN+rVV10": 11.7, "rev-vdW-DF2": null, "RPBE": null}}]}, {"of": "Backwards from the path's end over the saddle.", "rates": [{"celsius": 25, "log10_per_second": {"r²SCAN+rVV10": -7.3, "rev-vdW-DF2": -2.9, "RPBE": 0.9}, "spread_in_decades": 4.4}, {"celsius": 250, "log10_per_second": {"r²SCAN+rVV10": 1.7, "rev-vdW-DF2": 4.3, "RPBE": 6.4}, "spread_in_decades": 2.6}, {"celsius": 600, "log10_per_second": {"r²SCAN+rVV10": 6.6, "rev-vdW-DF2": 8.1, "RPBE": 9.4}, "spread_in_decades": 1.5}]}]}, "states": {"about": "All of these are r²SCAN+rVV10's, unless a key names another method. An atom's number is its place in the cell, and a bonded neighbour is any atom within about 1.3 times the sum of the covalent radii, which at a saddle can be a mere contact. Energies count from the surface before the step, with any arriving gas far away. An imaginary wavenumber is from DFT's curvature along a direction that the optimiser's model gave, so its size is a lower limit. Stiff vibrations are the harmonic ones above 1300 cm⁻¹, of the atoms around the reacting bonds alone. Where a molecule has no bound empty level, its LUMO is a state of its box. The dipole is the whole cell's, and is positive where its positive end is on top.", "in_order": [{"state": "the surface before the step", "is": "a minimum", "bonded_neighbours_Å": {"Al57": "Ni54 2.48, Ni51 2.48, Ni49 2.48, Ni52 2.48, Ni38 2.56, Ni36 2.56, Al59 2.86, Al63 2.86, Al41 2.91, Al44 2.91", "Al59": "Ni51 2.48, Ni53 2.48, Ni56 2.48, Ni54 2.48, Ni40 2.56, Ni38 2.56, Al57 2.86, Al61 2.86, Al46 2.91, Al43 2.91"}, "bader_charges_e": {"Al57": 1.51, "Al59": 1.51}, "work_function_eV": 4.87, "dipole_e_Å": 0.08}, {"state": "the arriving gas", "is": "a molecule of HCl", "lengths_Å": {"Cl65–H66": 1.28}, "stiff_vibrations_per_cm": [2972], "bonded_neighbours_Å": {"Cl65": "H66 1.28", "H66": "Cl65 1.28"}, "bader_charges_e": {"Cl65": -0.29, "H66": 0.29}, "homo_lumo_gap_eV": {"r²SCAN+rVV10": 7.77}}, {"state": "the path's start", "is": "a minimum", "energy_eV": -0.24, "lengths_Å": {"Cl65–H66": 1.31, "Al57–Cl65": 4.01, "Al59–H66": 3.55}, "stiff_vibrations_per_cm": [2529], "bonded_neighbours_Å": {"Al57": "Ni49 2.48, Ni51 2.48, Ni54 2.48, Ni52 2.48, Ni36 2.55, Ni38 2.56, Al63 2.85, Al59 2.86, Al41 2.90, Al44 2.91", "Al59": "Ni53 2.48, Ni56 2.48, Ni51 2.48, Ni54 2.49, Ni38 2.56, Ni40 2.56, Al57 2.86, Al61 2.86, Al46 2.91, Al43 2.91", "Cl65": "H66 1.31", "H66": "Cl65 1.31"}, "bader_charges_e": {"Al57": 1.54, "Al59": 1.52, "Cl65": -0.36, "H66": 0.27, "sum over the atoms from the gas": -0.09}, "work_function_eV": 5.33, "dipole_e_Å": -0.15}, {"state": "the saddle", "is": "a saddle", "energy_eV": -0.1, "lengths_Å": {"Cl65–H66": 1.45, "Al57–Cl65": 2.66, "Al59–H66": 2.87}, "imaginary_wavenumber_per_cm": 296, "bonded_neighbours_Å": {"Al57": "Ni49 2.47, Ni51 2.48, Ni54 2.51, Ni52 2.51, Ni36 2.60, Ni38 2.60, Cl65 2.66, Al63 2.86, Al59 2.89, Al41 2.95, Al44 2.98", "Al59": "Ni53 2.47, Ni56 2.48, Ni51 2.49, Ni54 2.50, Ni40 2.53, Ni38 2.53, Al61 2.84, Al46 2.89, Al57 2.89, Al43 2.89", "Cl65": "H66 1.45, Al57 2.66", "H66": "Cl65 1.45"}, "bader_charges_e": {"Al57": 1.71, "Al59": 1.54, "Cl65": -0.48, "H66": 0.21, "sum over the atoms from the gas": -0.27}, "work_function_eV": 4.99, "dipole_e_Å": 0.02}, {"state": "the path's end", "is": "a minimum", "energy_eV": -1.4, "lengths_Å": {"Cl65–H66": 3.0, "Al57–Cl65": 2.3, "Al59–H66": 2.0}, "stiff_vibrations_per_cm": [1655], "bonded_neighbours_Å": {"Al57": "Cl65 2.30, Ni54 2.41, Ni52 2.42, Ni36 2.50, Ni38 2.51, Ni49 2.61, Ni51 2.61, Al44 2.81, Al63 2.90, Al59 2.92, Al41 2.99", "Al59": "H66 2.00, Ni53 2.46, Ni56 2.47, Ni54 2.48, Ni40 2.50, Ni51 2.52, Ni38 2.52, Al61 2.82, Al43 2.87, Al46 2.88, Al57 2.92", "Cl65": "Al57 2.30, Ni51 2.44, Ni49 2.46", "H66": "Ni54 1.54, Al59 2.00"}, "bader_charges_e": {"Al57": 1.92, "Al59": 1.7, "Cl65": -0.73, "H66": -0.49, "sum over the atoms from the gas": -1.22}, "work_function_eV": 4.77, "dipole_e_Å": 0.13, "other_bonds_since_the_reactants": "Ni49–Cl65, Ni51–Cl65 and Ni54–H66 formed"}]}, "structures": {"about": "Positions in Å of the reacting groups and the atoms that hold them, with the vacuum along +z. The minima and saddles are r²SCAN+rVV10's. The slab is periodic in its plane, so two bonded atoms may be printed a cell apart.", "the path's start": "Ni49 2.85 4.04 11.94; Ni51 5.72 4.04 11.94; Ni54 5.70 8.08 11.94; Al57 4.29 6.05 12.13; Al59 7.14 6.06 12.13; Cl65 5.16 7.95 15.55; H66 5.09 8.04 14.25", "the saddle": "Ni49 2.85 4.04 11.94; Ni51 5.72 4.04 11.93; Ni54 5.71 8.09 11.95; Al57 4.27 6.04 12.21; Al59 7.16 6.06 12.10; Cl65 4.70 6.67 14.76; H66 5.27 7.49 13.71", "the path's end": "Ni49 2.85 4.02 11.98; Ni51 5.72 4.03 11.97; Ni54 5.76 8.09 11.99; Al57 4.28 6.20 12.11; Al59 7.19 6.07 12.08; Cl65 4.30 4.69 13.85; H66 5.90 7.14 13.19"}, "run_times": ["search for the step's paths with the learned potential PET-MAD and D3(BJ) (66 atoms): 630 s on 16 vCPUs (AMD EPYC).", "starts for a second search with the learned potential PET-MAD and D3(BJ) (66 atoms): 176 s on 8 vCPUs (AMD EPYC).", "searches for saddles and their ends with a learned potential, and not DFT (66 atoms): 38 s on one shared H100.", "single points on a second search's paths with the learned potential PET-MAD and D3(BJ) (66 atoms): 37 s on 4 vCPUs (Intel Xeon).", "r²SCAN+rVV10 relaxation, with the learned potential PET-MAD choosing the steps, 8 runs (64 to 66 atoms): 69 to 201 s each on 16 vCPUs (AMD EPYC, AMD EPYC 9755, Intel Xeon 6975P-C).", "r²SCAN+rVV10 single point, with a search for lower electronic states, 11 runs (64 to 66 atoms): 334 to 817 s each on 16 vCPUs (AMD EPYC, AMD EPYC 9755, Intel Xeon, Intel Xeon 6975P-C).", "r²SCAN+rVV10 relaxation of a molecule in the DFT code, with the learned potential PET-MAD choosing the steps (2 atoms): 11 s on 8 vCPUs (AMD EPYC).", "r²SCAN+rVV10 single point of a molecule in the DFT code, with a search for lower electronic states (2 atoms): 14 s on 8 vCPUs (AMD EPYC).", "r²SCAN+rVV10 search for saddles and their ends in the DFT code, with the learned potential PET-MAD choosing the steps (66 atoms): 3,104 s on 16 vCPUs (AMD EPYC 9755).", "rev-vdW-DF2 single point, with a search for lower electronic states, 2 runs (64 to 66 atoms): 135 to 193 s each on 16 vCPUs (AMD EPYC, Intel Xeon 6975P-C).", "RPBE single point, with a search for lower electronic states, 2 runs (64 to 66 atoms): 174 to 401 s each on 16 vCPUs (Intel Xeon, Intel Xeon 6975P-C).", "rev-vdW-DF2 single point of a molecule in the DFT code, with a search for lower electronic states (2 atoms): 8 s on 8 vCPUs (AMD EPYC).", "RPBE single point of a molecule in the DFT code, with a search for lower electronic states (2 atoms): 5 s on 8 vCPUs (AMD EPYC).", "rev-vdW-DF2 single points on 3 structures in the DFT code, with a search for lower electronic states (66 atoms): 367 s on 16 vCPUs (AMD EPYC).", "RPBE single points on 3 structures in the DFT code, with a search for lower electronic states (66 atoms): 559 s on 16 vCPUs (Intel Xeon).", "r²SCAN+rVV10 force constants by finite differences in the DFT code, 4 runs (64 to 66 atoms): 213 to 347 s each on 16 vCPUs (AMD EPYC, Intel Xeon).", "r²SCAN+rVV10 force constants by finite differences in the DFT code (2 atoms): 21 s on 8 vCPUs (AMD EPYC)."]}